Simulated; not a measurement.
{"formula": "TlBiTe2", "space_group": "R-3m", "property": "point defect", "of": {"defect": "Sn on Bi's site"}, "method": {"name": "r²SCAN+rVV10 supercell at one k-point, searched from several starting structures in PBEsol, corrected for its size, and set against HSE06's band edges", "program": "VASP 6.6.1, with our DFT code for the band edges and the permittivity, and pydefect 0.10.1 for the correction"}, "notes": ["Charges from +1 to −1 were calculated, in a supercell of 48 atoms whose images lie 12.2 Å apart. There, at one mean-value k-point, away from Γ, VASP relaxed eight defect structures with PBEsol, and then, with r²SCAN+rVV10, the best at each charge that the defect held. A relaxation stops, often at its first step in the second functional, once it is predicted to gain under 4 meV more in the first or 8 meV in the second, and that gain is counted. One that runs out of steps may have up to 50 meV left. The size correction (after Kumagai and Oba) uses a static permittivity of 65 to 114 by axis.", "Only the nearest neighbours are listed, so longer bonds may be left out.", "The remaining notes are on the crystal's structure and ground state.", "Without spin–orbit coupling, the gap in r²SCAN+rVV10 of a compound of Pb, Bi or Po can be far wider than the real one, as it is in PbTe and Bi₂Te₃.", "With spin–orbit coupling a gap in r²SCAN+rVV10 is usually too narrow, so it needn't be nearer the real one than the gap without."], "caution": "Some of these results are doubtful; see the notes after them.", "values": {"host_band_gap_eV": 0.67, "stable_charges": [0, -1], "transition_levels": [{"charges": "0/-1", "above_valence_band_eV": 0.0, "below_conduction_band_eV": 0.67, "kind": "shallow acceptor"}], "formation_energy_with_fermi_level_at_valence_band_top_eV": {"0": 0.33, "-1": 0.33}, "formation_energy_with_fermi_level_in_mid_gap_eV": -0.01, "growth_for_these_energies": {"favours_the_defect": "most", "chemical_potentials_from_elements_at_0_K_eV": {"Sn": -0.37, "Bi": -0.51}, "in_equilibrium_with": ["solid Tl₂SnTe₃ from the Materials Project", "solid TlSn₄Te₅ from OQMD"]}}, "structure": {"cell": {"a": 4.522, "c": 23.504}, "sites": [["Tl", "3a", 0, 0, 0], ["Bi", "3b", 0, 0, 0.5], ["Te", "6c", 0, 0, 0.242]], "relaxed_in": "r²SCAN+rVV10", "starting_structure": "a calculated one from the Materials Project"}, "ground_state": {"method": "r²SCAN+rVV10", "program": "our DFT code", "energy_above_hull_meV_per_atom": 0, "magnetic_order": "none"}, "notes_on_the_results": {"notes": ["Aligned by the mean electrostatic potential, HSE06's valence-band top lies 0.10 eV below r²SCAN+rVV10's, and its conduction-band bottom 0.02 eV above r²SCAN+rVV10's, whose gap is 0.55 eV with the supercell's settings. Spin–orbit coupling is left out, and may narrow that gap by up to about 1 eV. Unless it is said below, a deep level stays put while those edges move, so its depth changes by that edge's shift.", "The level (0/−1) is shallow: no deeper state of its hole was found by a search that began in PBEsol, and a hydrogen-like model with a calculated band mass of 0.16 free-electron masses binds it by under 0.01 eV.", "At a charge of −1, it has 6 Te at 3.16 Å, where Bi had 6 Te at 3.15 Å.", "With the Fermi level at the valence-band top, the formation energy is 0.34 eV at a charge of +1. By these runs that charge is never stable, and in a larger cell the defect may not keep it.", "With the Fermi level less than 0.34 eV below the conduction-band bottom its energy is below zero, so it would form until it had pushed the Fermi level back."], "on_the_method": {"known_error": "Twenty donors' levels were 0.15 eV from measured ones on average, but the seven deeper than 0.1 eV were 0.4 off and the worst 1.4; formation energies were 0.5 eV off for Schottky and Frenkel pairs, nearly all in halides, and a like calculation of neutral oxygen vacancies was 0.8 eV off."}}, "run_times": {"this_property": ["Our DFT code, r²SCAN single point, 2 runs (4 atoms): 7 s (64 k-points) and 10 s (256 k-points) on 4 vCPUs (AMD EPYC).", "Our DFT code, r²SCAN single point with band energies, 3 runs (4 atoms, 196 k-points): from 5 s (bands at 11 k-points) to 15 s (bands at 98 k-points) on 4 vCPUs (AMD EPYC), summing to 27 s.", "Our DFT code, HSE06 single point with band energies (4 atoms, 108 k-points, bands at 2 k-points): 33 s on 16 vCPUs (AMD EPYC).", "Our DFT code, r²SCAN single point with band energies (4 atoms, 196 k-points, bands at 4 k-points): 8 s on 4 vCPUs (Intel Xeon 6975P-C).", "Our DFT code, r²SCAN DFPT Γ-point phonons, permittivity and Born charges with their ground state (4 atoms, 256 k-points, further k-points of its own for the field's response): 3.3 min on 4 vCPUs (Intel Xeon Platinum 8175M).", "pydefect, finite-size charge corrections, 9 runs: 2 to 3 s each on 4 vCPUs, summing to 23 s.", "Its runs, timed or not, include those on the perfect crystal, and any on an element, but not those behind its hull of competing phases."]}}